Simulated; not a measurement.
{"formula": "Nd3Au3Sb4", "space_group": "I-43d", "property": "Mössbauer parameters", "of": {"nucleus": "121Sb"}, "method": {"name": "r²SCAN+rVV10", "program": "our DFT code", "known_error": "In our tests its isomer shifts missed 16 measured ones by 0.5 mm/s on average, and its quadrupole couplings missed 83 measured ones of various elements, three of them Sb's, by 10% in the median."}, "notes": ["The parameters are for atoms at rest. Velocities are for the γ ray of 37.13 keV. The coupling is eQVzz, for the ground level's tabulated quadrupole moment Q of −543 mb (Stone, IAEA, INDC(NDS)-0833, 2021).", "The isomer shift is against InSb, from the density at the nucleus by a straight line that is fitted to the measured shifts of 16 sites. In our tests that line put InSb itself at +0.47 mm/s, and not at zero. How well it ranks similar crystals hasn't been tested. Any hyperfine field from the 4f moments of Nd is left out.", "Spin–orbit coupling is left out, which can move the gradients at and beside Au and Sb. In our tests it moved some heavy elements' by next to nothing, and Bi's in Bi₂Se₃ by over half.", "The remaining notes are on the crystal's structure and ground state.", "Nd is calculated as trivalent, with its 4f electrons held in the core, so their moment and levels are left out. Its PAW file is pslibrary's, regenerated with an added f projector that was set by agreement with VASP.", "Without spin–orbit coupling, a narrow gap in r²SCAN+rVV10 of a compound of Sb, Te, Hg or Tl can be too wide as well as too narrow.", "With spin–orbit coupling a gap in r²SCAN+rVV10 is usually too narrow, so it needn't be nearer the real one than the gap without.", "The ground state's values with spin–orbit coupling are our DFT code's without it, plus the changes that VASP finds in r²SCAN, since our DFT code can't add it with our PAW files that hold 4f electrons in the core."], "caution": "The crystal's structure or ground state is in some doubt; see the notes after the results.", "values": {"sites": {"Sb": {"isomer_shift_mm_per_s": 0.46, "quadrupole_coupling_mm_per_s": 10.09, "Vzz_1e21_V_per_m2": -23.0, "asymmetry": 0, "Vzz_axis": "along ⟨111⟩"}}}, "structure": {"cell": {"a": 10.028}, "sites": [["Nd", "12a", 0.375, 0, 0.25], ["Au", "12b", 0.875, 0, 0.25], ["Sb", "16c", 0.0857, 0.0857, 0.0857]], "relaxed_in": "r²SCAN+rVV10", "starting_structure": "a calculated one from the Open Quantum Materials Database"}, "ground_state": {"method": "r²SCAN+rVV10", "program": "our DFT code", "energy_above_hull_meV_per_atom": 0, "magnetic_order_without_4f_moments": "none"}, "notes_on_the_results": {"notes": ["By Löwdin's projections, Sb's valence shell holds 1.66 s and 3.77 p electrons, of which the p orbital along the axis of Vzz holds 1.38 electrons, and the two across it 1.20 each on average. These counts move charge from anions to cations, so they compare only between sites with like neighbours, and to about 0.03 electron. In our tests an imbalance of under 0.2 electron followed the gradient poorly. In a few test crystals an s electron was worth about −19 mm/s of shift, and a p electron +1.", "The remaining notes are on the crystal's structure and ground state.", "The ground state's band edges weren't searched for again with spin–orbit coupling, so its gap with that may be too wide."]}, "run_times": {"this_property": ["Our DFT code, r²SCAN+rVV10 single point with electric field gradients (20 atoms, 5×5×5 k-mesh): 47 s on 4 vCPUs (AMD EPYC).", "Our DFT code, r²SCAN+rVV10 single point (20 atoms, 5×5×5 k-mesh): 75 s on 4 vCPUs (AMD EPYC).", "Together these used 8.1 vCPU-minutes."]}}